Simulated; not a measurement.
{"formula": "Rb2Co3S4", "space_group": "Ibam", "property": "altermagnetism and spin splitting", "method": {"name": "r²SCAN", "program": "dft", "known_error": "Its classing of a given order agreed with a second analysis for all 137 antiferromagnets in our tests, so it is as sure as the calculated order and structure."}, "notes": ["These values belong to the calculated collinear order, which may well not be the real one, and another order would have others.", "The remaining notes are on the crystal's structure and ground state.", "r²SCAN's large moments can open a gap in a chalcogenide or pnictide of Fe, Co or Ni that is really a metal, as FeSe is, though a real gap may also be over twice as wide.", "r²SCAN can choose the wrong magnetic order, or give one to a crystal that really has none."], "caution": "The crystal's structure or ground state is in some doubt; see the notes after the results.", "values": {"is_altermagnet": false, "largest_spin_moment_within_a_sphere_μB": 2.18, "best_other_order_less_best_altermagnet_meV_per_magnetic_atom": -59}, "structure": {"cell": {"a": 5.568, "b": 11.051, "c": 13.331}, "sites": [["Rb", "8j", 0.2339, 0.3786, 0], ["Co", "4a", 0, 0, 0.25], ["Co", "8g", 0, 0.2656, 0.25], ["S", "16k", 0.2242, 0.1314, 0.1557]], "relaxed_in": "r²SCAN", "starting_structure": "a calculated one from the Materials Project"}, "ground_state": {"method": "r²SCAN", "program": "dft", "energy_above_hull_meV_per_atom": 0, "magnetic_order": "antiferromagnetic"}, "notes_on_the_results": {"notes": ["In the calculated order, spins are opposed in half of the Co2–Co2 pairs at 2.81 Å and in all of the Co1–Co2 pairs at 2.94 Å. An element's sites are numbered as they come in the structure. The real crystal's pattern can be another.", "It isn't an altermagnet, since a translation takes one spin's atoms to the other's, which makes the two spins' bands the same at every k-point. Of the orders that were searched, the best altermagnet lies 59 meV per Co higher. That compares the best order of each sort on the structure and k-points of the search's rougher runs, and so leaves out what each gains by relaxing.", "The remaining notes are on the crystal's structure and ground state.", "Learned potentials relaxed some other structures of this formula and put them higher, and DFT didn't calculate them, so one may still be lower.", "A non-collinear magnetic order, of which none was calculated, is likely to be lower.", "In its magnetic order, a distortion strains the crystal by up to 0.4% and shifts atoms by up to 0.03 Å, which is averaged out in the structure that is given."]}}